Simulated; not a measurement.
{"formula": "MgGaON", "space_group": "Pca2_1", "property": "phonon spectrum", "method": {"name": "harmonic phonons by finite displacements in r²SCAN", "program": "The DFT code for the forces and phonopy 4.13 for the interpolation, with our own scripts for the force constants and sums", "known_error": "In our tests of r²SCAN on insulators without moments, the highest optical frequency at Γ, without any longitudinal shift, was typically 1.3% from the measured one (91 crystals) and the entropy at 298 K 1.2% (62), with nine in ten within about 6 and 4%, but one soft polar mode was 30% too low."}, "notes": ["The force constants are from frozen waves at 8 distinct wavevectors, on a superlattice that is at least 10 Å across.", "The LO–TO splitting is from Born charges and ε∞ found by perturbation theory with r²SCAN.", "The optical frequencies at Γ are without the shift of the longitudinal modes.", "The sums over the modes are given whether or not the crystal survives to each temperature, and leave out anharmonicity and thermal expansion.", "An instability between the calculated wavevectors could be missed, as could a weak one to a uniform strain.", "The Debye temperature is that of a Debye spectrum with the same mean frequency, and can lie far from the usual one, which rests on the sound waves.", "The dispersion's lines are in the reciprocal axes of the conventional cell, and run from Γ up to the wave that doubles the primitive cell. A point with * is interpolated, which is least sure for the lowest branches, and can make a real mode imaginary. At ζ = 0 the longitudinal modes have their shift for that direction.", "Wavevectors q are in the reciprocal axes of the conventional cell.", "The remaining notes are on the crystal's structure and ground state.", "The gap in r²SCAN is typically 20 to 30% too narrow, by our tests."], "structure": {"cell": {"a": 5.605, "b": 6.443, "c": 5.193}, "sites": [["Mg", "4a", 0.0857, 0.1283, 0], ["Ga", "4a", 0.0879, 0.6137, 0.007], ["O", "4a", 0.0744, 0.131, 0.6138], ["N", "4a", 0.0921, 0.6186, 0.6375]], "relaxed_in": "r²SCAN", "starting_structure": "a calculated one from the Open Quantum Materials Database"}, "values": {"has_imaginary_modes": false, "highest_frequency_cm-1": 748, "optical_frequencies_at_gamma_cm-1": [139, 149, 152, 195, 198, 201, 208, 208, 212, 260, 273, 282, 294, 296, 308, 325, 343, 348, 362, 394, 417, 460, 460, 465, 478, 486, 488, 493, 496, 508, 511, 516, 523, 576, 581, 583, 603, 612, 613, 650, 652, 660, 681, 703, 707], "highest_longitudinal_frequency_at_gamma_cm-1": 748, "frequencies_at_zone_boundary_cm-1": {"q = (0, 1/2, 0)": [84, 86, 125, 133, 150, 173, 196, 204, 209, 209, 219, 238, 247, 254, 268, 284, 292, 316, 326, 344, 350, 351, 380, 406, 459, 459, 473, 482, 488, 497, 499, 505, 516, 517, 539, 545, 580, 585, 599, 604, 632, 641, 661, 679, 682, 692, 706, 706], "q = (1/2, 0, 0)": [101, 101, 123, 123, 146, 146, 185, 185, 209, 209, 211, 211, 234, 234, 268, 268, 294, 294, 357, 357, 368, 368, 385, 385, 460, 460, 468, 468, 487, 487, 502, 502, 513, 513, 530, 530, 584, 584, 590, 590, 626, 626, 666, 666, 694, 694, 728, 728], "q = (0, 0, 1/2)": [108, 108, 114, 114, 158, 158, 162, 162, 189, 189, 192, 192, 250, 250, 252, 252, 261, 261, 360, 360, 374, 374, 425, 425, 477, 477, 477, 477, 490, 490, 508, 508, 516, 516, 529, 529, 587, 587, 594, 594, 628, 628, 634, 634, 703, 703, 728, 728], "q = (1/2, 1/2, 0)": [134, 134, 141, 141, 164, 164, 179, 179, 209, 209, 232, 232, 247, 247, 274, 274, 287, 287, 331, 331, 358, 358, 380, 380, 458, 458, 471, 471, 491, 491, 501, 501, 526, 526, 545, 545, 571, 571, 601, 601, 626, 626, 678, 678, 691, 691, 715, 715], "q = (0, 1/2, 1/2)": [141, 141, 148, 148, 157, 157, 170, 170, 188, 188, 200, 200, 239, 239, 263, 263, 296, 296, 304, 304, 374, 374, 415, 415, 470, 470, 475, 475, 498, 498, 505, 505, 530, 530, 545, 545, 575, 575, 601, 601, 627, 627, 648, 648, 705, 705, 720, 720], "q = (1/2, 0, 1/2)": [152, 152, 152, 152, 165, 165, 165, 165, 193, 193, 193, 193, 212, 212, 212, 212, 299, 299, 299, 299, 405, 405, 405, 405, 483, 483, 483, 483, 499, 499, 499, 499, 530, 530, 530, 530, 594, 594, 594, 594, 627, 627, 627, 627, 718, 718, 718, 718], "q = (1/2, 1/2, 1/2)": [158, 158, 158, 158, 171, 171, 171, 171, 205, 205, 205, 205, 228, 228, 228, 228, 302, 302, 302, 302, 380, 380, 380, 380, 482, 482, 482, 482, 494, 494, 494, 494, 548, 548, 548, 548, 592, 592, 592, 592, 631, 631, 631, 631, 715, 715, 715, 715]}, "dispersion_cm-1": {"(ζ, 0, 0)": {"ζ = 0": [0, 0, 0, 139, 149, 152, 195, 198, 201, 208, 209, 212, 260, 273, 282, 294, 296, 308, 325, 343, 348, 362, 394, 417, 460, 460, 465, 481, 486, 493, 496, 496, 511, 516, 523, 541, 576, 583, 584, 612, 613, 650, 652, 660, 681, 703, 706, 748], "ζ = 1/4*": [56, 62, 111, 131, 160, 172, 173, 180, 192, 201, 208, 209, 240, 260, 273, 280, 307, 316, 335, 340, 364, 369, 382, 407, 458, 460, 462, 476, 487, 491, 499, 502, 514, 514, 527, 536, 577, 579, 589, 603, 620, 639, 653, 671, 684, 703, 711, 743], "ζ = 1/2": [101, 101, 123, 123, 146, 146, 185, 185, 209, 209, 211, 211, 234, 234, 268, 268, 294, 294, 357, 357, 368, 368, 385, 385, 460, 460, 468, 468, 487, 487, 502, 502, 513, 513, 530, 530, 584, 584, 590, 590, 626, 626, 666, 666, 694, 694, 728, 728]}, "(0, ζ, 0)": {"ζ = 0": [0, 0, 0, 139, 149, 152, 195, 198, 201, 208, 208, 212, 261, 273, 282, 294, 297, 308, 325, 343, 348, 362, 395, 417, 460, 460, 475, 478, 486, 488, 496, 508, 511, 511, 516, 576, 581, 583, 603, 607, 612, 649, 650, 660, 681, 699, 707, 715], "ζ = 1/4*": [50, 50, 93, 156, 162, 163, 170, 176, 205, 216, 226, 239, 241, 258, 281, 292, 296, 306, 335, 339, 344, 356, 389, 412, 459, 459, 474, 482, 484, 496, 496, 508, 511, 514, 523, 567, 578, 583, 600, 603, 626, 643, 661, 666, 680, 698, 707, 711], "ζ = 1/2": [84, 86, 125, 133, 150, 173, 196, 204, 209, 209, 219, 238, 247, 254, 268, 284, 292, 316, 326, 344, 350, 351, 380, 406, 459, 459, 473, 482, 488, 497, 499, 505, 516, 517, 539, 545, 580, 585, 599, 604, 632, 641, 661, 679, 682, 692, 706, 706]}, "(0, 0, ζ)": {"ζ = 0": [0, 0, 0, 139, 149, 152, 195, 198, 201, 208, 208, 212, 260, 273, 282, 294, 296, 308, 325, 343, 348, 362, 394, 417, 460, 465, 478, 486, 488, 493, 493, 508, 508, 511, 518, 523, 576, 581, 603, 606, 613, 650, 652, 660, 681, 703, 707, 746], "ζ = 1/4*": [59, 64, 125, 139, 144, 154, 167, 172, 177, 208, 218, 225, 232, 240, 242, 268, 278, 338, 342, 348, 354, 379, 399, 419, 469, 470, 478, 486, 487, 491, 505, 509, 512, 520, 521, 521, 579, 582, 603, 604, 610, 642, 643, 644, 693, 705, 714, 741], "ζ = 1/2": [108, 108, 114, 114, 158, 158, 162, 162, 189, 189, 192, 192, 250, 250, 252, 252, 261, 261, 360, 360, 374, 374, 425, 425, 477, 477, 477, 477, 490, 490, 508, 508, 516, 516, 529, 529, 587, 587, 594, 594, 628, 628, 634, 634, 703, 703, 728, 728]}}, "density_of_states": {"bin_width_cm-1": 40, "percent_of_modes": [0, 1, 2, 7, 9, 9, 6, 5, 4, 6, 2, 7, 12, 7, 7, 6, 4, 7, 2]}, "mean_frequency_cm-1": 407, "mean_frequency_by_element_cm-1": {"Mg": 350, "Ga": 241, "O": 447, "N": 590}, "debye_temperature_of_the_mean_frequency_K": 780, "widest_gap_cm-1": 31, "branch_groups": [{"branches": 24, "range_cm-1": [0, 427], "kinetic_energy_percent": {"Ga": 46, "Mg": 36, "O": 12}}, {"branches": 24, "range_cm-1": [458, 748], "kinetic_energy_percent": {"N": 44, "O": 38, "Mg": 14}}], "zero_point_energy_meV_per_atom": 75.7, "vibrational_free_energy_meV_per_atom": {"50 K": 76, "100 K": 75, "200 K": 68, "298 K": 56, "600 K": -18, "1000 K": -169}, "vibrational_entropy_J_per_K_mol_atoms": {"50 K": 0.5, "100 K": 2.9, "200 K": 9.4, "298 K": 15.6, "600 K": 30.1, "1000 K": 42.1}, "isochoric_heat_capacity_J_per_K_mol_atoms": {"50 K": 1.6, "100 K": 5.8, "200 K": 13.3, "298 K": 17.9, "600 K": 22.7, "1000 K": 24.1}, "isochoric_specific_heat_at_298_K_J_per_g_K": 0.577, "mean_on_site_force_constant_N_per_m": {"Mg": 202, "Ga": 311, "O": 204, "N": 306}, "rms_displacement_along_one_axis_at_298_K_Å": {"Mg": 0.073, "Ga": 0.062, "O": 0.073, "N": 0.068}, "rms_displacement_along_one_axis_at_0_K_Å": {"Mg": 0.049, "Ga": 0.036, "O": 0.053, "N": 0.05}, "rms_displacement_by_axis_at_298_K_Å": {"Mg": {"a": 0.071, "b": 0.071, "c": 0.076}, "Ga": {"a": 0.061, "b": 0.064, "c": 0.062}, "O": {"a": 0.072, "b": 0.069, "c": 0.076}, "N": {"a": 0.066, "b": 0.072, "c": 0.065}}}, "ground_state": {"method": "r²SCAN", "program": "dft", "energy_above_hull_meV_per_atom": 131, "magnetic_order": "none"}, "notes_on_the_results": {"notes": ["The zone's boundary is listed only where a wave doubles the cell. The softest mode there has 79% of its kinetic energy on Ga and 14% on N, and moves the atoms mostly along c."]}, "run_times": {"this_property": ["r²SCAN single point (16 atoms, 128 k-points): 48 s on 4 vCPUs (AMD EPYC).", "r²SCAN single point, 108 runs: from 10 s (16 atoms, 128 k-points) to 34 s (32 atoms, 64 k-points) on 16 vCPUs (AMD EPYC), summing to 36 min.", "r²SCAN DFPT permittivity and Born charges with their ground state (16 atoms, 96 k-points, further k-points of its own for the field's response): 32 s on 16 vCPUs (AMD EPYC).", "phonopy, phonon spectrum and thermal properties from given force constants (16 atoms): 6 s on 4 vCPUs (Intel Xeon).", "phonopy, phonon density of states from given force constants (16 atoms): 3 s on 4 vCPUs (Intel Xeon).", "phonopy, phonon dispersion from given force constants (16 atoms): 2 s on 4 vCPUs (Intel Xeon).", "Together these used 9.7 vCPU-hours."]}}